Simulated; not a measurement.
{"series": "Mo adatoms on faces of Au", "what_changes": "the face", "about": "These values are gathered from the members' own records, and the series may have further members that aren't given here. A pair of members is compared in the methods that have both. The methods disagree on it if two put it in opposite orders, each by more than any stated margin, and it's otherwise too close to tell if one is within that margin. Signs are counted likewise. A percentage is null where the mean size is within the margin. Agreement between methods doesn't show that they're right.", "quantities": [{"quantity": "barrier for hopping, in the easiest direction, in eV", "methods_and_checks": ["Plane-wave PAW in the DFT code. Sites and paths were searched on a learned potential that was corrected to each member's first method, and were converged in every semilocal one, while any hybrid's values are single points. A barrier for hopping is the highest saddle on the lowest route that was found from the adatom's lowest site to a copy of it, less that site's energy. On flat faces, mostly of metals, r²SCAN+rVV10's barriers have a median error of 26% against 87 measurements, which misses our mark of 20%."], "members": [{"member": "Au(100)", "note": "Its own record lists a doubt, and the adatom is only metastable on the surface. A rearranged structure has an adsorption energy of -3.85 eV in r²SCAN+rVV10.", "r²SCAN+rVV10": 0.752, "PBEsol": 1.024, "RPBE": 0.756}, {"member": "Au(111)", "r²SCAN+rVV10": 0.059, "PBEsol": 0.065, "RPBE": 0.044}], "agreement": {"margin": 0.02, "all methods": {"on_each_member's_sign": {"agree": 2, "disagree": 0}, "on_each_pair's_order": {"agree": 1, "disagree": 0}}, "PBEsol against r²SCAN+rVV10": {"on_each_member's_sign": {"agree": 2, "disagree": 0}, "on_each_pair's_order": {"agree": 1, "disagree": 0}, "mean_difference": 0.139, "mean_absolute_difference_as_percent_of_the_mean_size": 34.3, "mean_absolute_difference_in_changes_between_members_as_percent_of_their_mean_size": 38.4}, "RPBE against r²SCAN+rVV10": {"on_each_member's_sign": {"agree": 2, "disagree": 0}, "on_each_pair's_order": {"agree": 1, "disagree": 0}, "mean_difference": -0.0055, "mean_absolute_difference_as_percent_of_the_mean_size": 2.3, "mean_absolute_difference_in_changes_between_members_as_percent_of_their_mean_size": 2.7}}}, {"quantity": "barrier for exchange with a surface atom, in eV", "methods_and_checks": ["Plane-wave PAW in the DFT code. Sites and paths were searched on a learned potential that was corrected to each member's first method, and were converged in every semilocal one, while any hybrid's values are single points. In an exchange the adatom takes a surface atom's place, and that atom becomes the adatom. On flat faces, mostly of metals, r²SCAN+rVV10's barriers have a median error of 26% against 87 measurements, which misses our mark of 20%."], "members": [{"member": "Au(100)", "note": "Its own record lists a doubt, and the adatom is only metastable on the surface. A rearranged structure has an adsorption energy of -3.85 eV in r²SCAN+rVV10.", "r²SCAN+rVV10": 0.228, "PBEsol": 0.126, "RPBE": 0.072}, {"member": "Au(111)", "r²SCAN+rVV10": 0.681, "PBEsol": 0.609, "RPBE": 0.32}], "agreement": {"margin": 0.02, "all methods": {"on_each_member's_sign": {"agree": 2, "disagree": 0}, "on_each_pair's_order": {"agree": 1, "disagree": 0}}, "PBEsol against r²SCAN+rVV10": {"on_each_member's_sign": {"agree": 2, "disagree": 0}, "on_each_pair's_order": {"agree": 1, "disagree": 0}, "mean_difference": -0.087, "mean_absolute_difference_as_percent_of_the_mean_size": 19.1, "mean_absolute_difference_in_changes_between_members_as_percent_of_their_mean_size": 6.6}, "RPBE against r²SCAN+rVV10": {"on_each_member's_sign": {"agree": 2, "disagree": 0}, "on_each_pair's_order": {"agree": 1, "disagree": 0}, "mean_difference": -0.259, "mean_absolute_difference_as_percent_of_the_mean_size": 56.9, "mean_absolute_difference_in_changes_between_members_as_percent_of_their_mean_size": 45.3}}}, {"quantity": "adsorption energy, in eV", "methods_and_checks": ["Plane-wave PAW in the DFT code. Sites and paths were searched on a learned potential that was corrected to each member's first method, and were converged in every semilocal one, while any hybrid's values are single points. An adsorption energy is from the clean slab and the free atom, and is negative where the atom binds. Against 26 measured adsorption energies of metal atoms, nearly all on metals, r²SCAN+rVV10's median error is 26% (0.53 eV; always guessing the measured median gives 15%), and it binds too strongly in 21. That misses our mark of 10%."], "members": [{"member": "Au(100)", "note": "Its own record lists a doubt, and the adatom is only metastable on the surface. A rearranged structure has an adsorption energy of -3.85 eV in r²SCAN+rVV10.", "r²SCAN+rVV10": -3.081, "PBEsol": -3.653, "RPBE": -2.562}, {"member": "Au(111)", "r²SCAN+rVV10": -2.52, "PBEsol": -2.915, "RPBE": -2.026}], "agreement": {"margin": 0.02, "all methods": {"on_each_member's_sign": {"agree": 2, "disagree": 0}, "on_each_pair's_order": {"agree": 1, "disagree": 0}}, "PBEsol against r²SCAN+rVV10": {"on_each_member's_sign": {"agree": 2, "disagree": 0}, "on_each_pair's_order": {"agree": 1, "disagree": 0}, "mean_difference": -0.484, "mean_absolute_difference_as_percent_of_the_mean_size": 17.3, "mean_absolute_difference_in_changes_between_members_as_percent_of_their_mean_size": 31.6}, "RPBE against r²SCAN+rVV10": {"on_each_member's_sign": {"agree": 2, "disagree": 0}, "on_each_pair's_order": {"agree": 1, "disagree": 0}, "mean_difference": 0.507, "mean_absolute_difference_as_percent_of_the_mean_size": 18.1, "mean_absolute_difference_in_changes_between_members_as_percent_of_their_mean_size": 4.5}}}]}